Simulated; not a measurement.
{"formula": "CaIn6", "space_group": "P4/nbm", "property": "Bader charges", "method": {"name": "r²SCAN, with Bader's analysis of the density", "program": "our DFT code", "known_error": "In our tests on over 100 crystals, our DFT code's and VASP's mean charges of an element differed by 0.01 e in the median, and by about 0.3 e at most, in perchlorates, where our DFT code's match a calculation with all the electrons."}, "notes": ["Sites are numbered by element in the order of the structure's list, and are given only where an element's atoms differ by 0.05 e or more.", "A Bader charge is not an oxidation state: in a salt it's usually smaller, and in an alloy it also counts how the atoms share the space.", "Our own script averages the atoms' charges, and gives any maximum of the density on a bond between two like atoms of a non-metal or metalloid to those atoms.", "Electrons between the atoms, as in an electride, count as an atom's unless the density has a maximum there."], "values": {"mean_charges_e": {"Ca": 1.39, "In": -0.23}, "charges_of_unlike_sites_e": {"In1": -0.5, "In2": -0.1}, "mean_basin_volumes_Å3": {"Ca": 17.0, "In": 29.1}}, "structure": {"origin_choice": 2, "cell": {"a": 6.682, "c": 8.578}, "sites": [["Ca", "2c", 0.75, 0.25, 0], ["In", "4g", 0.25, 0.25, 0.1622], ["In", "8m", 0.078, 0.922, 0.3531]], "relaxed_in": "r²SCAN", "starting_structure": "a calculated one from the Alexandria database"}, "ground_state": {"method": "r²SCAN", "program": "our DFT code", "energy_above_hull_meV_per_atom": 19, "magnetic_order": "none"}, "run_times": {"this_property": ["Our DFT code, r²SCAN single point with Bader charges (14 atoms, 256 k-points): 38 s on 4 vCPUs (AMD EPYC)."]}}